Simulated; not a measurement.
{"formula": "AlAs", "space_group": "P6_3mc", "property": "point defect", "of": {"defect": "Ti on Al's site"}, "method": {"name": "DD-RSH-CAM supercell at one k-point, with the atoms held where r²SCAN left them after a search in PBEsol, and corrected for its size", "program": "Our DFT code for the hybrid's energies, with VASP 6.6.1 for the search and the defect's orbitals, our DFT code for the band gap and the permittivities, and pydefect 0.10.1 for the correction", "known_error": "Only four levels of V to Ni in semiconductors were checked, which were 0.5 eV from measured ones on average and up to 1.2. Those checks against measurement, and any on this hybrid's levels in the notes, took its energies from VASP, and weren't repeated with our DFT code's, which are used here."}, "notes": ["Charges from +1 to −3 were calculated, in a supercell of 48 atoms whose images lie 10.4 Å apart. There, at one mean-value k-point, away from Γ, VASP relaxed 25 defect structures with PBEsol, and then, with r²SCAN, the best at each charge that the defect held. A relaxation stops, often at its first step in the second functional, once it is predicted to gain under 4 meV more in the first or 8 meV in the second, and that gain is counted. One that runs out of steps may have up to 50 meV left. The size correction (after Kumagai and Oba) uses a static permittivity of 10.0 to 10.7 by axis.", "Where Ti has a partly filled d or f shell, its levels are less sure, since its structures and spins come from semilocal functionals, and a hybrid too can misplace such a shell.", "Each charge's spin was chosen at a k-point that splits degenerate levels, and in PBEsol unless another came close there, so a higher one may be the true one. Only the nearest neighbours are listed, so longer bonds may be left out.", "The remaining notes are on the crystal's structure and ground state.", "The gap in r²SCAN is typically 20 to 30% too narrow, by our tests."], "values": {"host_band_gap_eV": 2.54, "stable_charges": [1, 0, -1], "transition_levels": [{"charges": "+1/0", "above_valence_band_eV": 0.39, "below_conduction_band_eV": 2.14}, {"charges": "0/-1", "above_valence_band_eV": 1.6, "below_conduction_band_eV": 0.94}]}, "structure": {"cell": {"a": 4.007, "c": 6.586}, "sites": [["Al", "2b", "1/3", "2/3", 0], ["As", "2b", "1/3", "2/3", 0.3744]], "relaxed_in": "r²SCAN", "starting_structure": "a calculated one from the Alexandria database"}, "ground_state": {"method": "r²SCAN", "program": "our DFT code", "energy_above_hull_meV_per_atom": 6, "magnetic_order": "none"}, "notes_on_the_results": {"notes": ["VASP then ran DD-RSH-CAM on three of the defect's structures and on the perfect cell, with the atoms held. Those are the states that were stable in r²SCAN or might become so, with any other spin that lay lowest in PBEsol but that neither of the two could hold, and the hybrid hasn't tested any other charge. The valence-band top is the perfect cell's highest level, moved by r²SCAN's step from its k-point to the true top, and the gap of 2.5 eV is DD-RSH-CAM's by our DFT code. DD-RSH-CAM's share of exact exchange falls from 100% at short range to 12% at long range, which is the inverse of the crystal's electronic permittivity, and is half way between at 0.4 Å. Our DFT code then ran each of VASP's DD-RSH-CAM supercells again, with its own PAW files, starting from VASP's spins, and sought no other spin. The hybrid's energies and forces, the potentials for its size corrections and the perfect cell's levels are all our DFT code's. VASP's runs give only the shapes and heights of the defect's orbitals, which decide whether a state counts, and the atoms' shares of the spin.", "As the Fermi level rises through the gap, the defect's charge goes from +1 to 0, then −1. (+1/0) lies 0.39 eV above the valence-band top and 2.14 eV below the conduction-band bottom. (0/−1) lies 1.60 eV above the valence-band top and 0.94 eV below the conduction-band bottom.", "Counting from the valence-band top, the study from r²SCAN's energies, in HSE06's gap of 2.4 eV, has (+1/0) at 0.90 eV; (0/−1) at 1.70 eV. That puts (+1/0) 1.49 eV and (0/−1) 0.70 eV below HSE06's conduction-band bottom.", "At a charge of +1, it has 4 As at 2.48 Å, where Al had 4 As at 2.46 Å. At a charge of 0, with one unpaired electron and 92% of the atoms' spin on one Ti, it has 4 As at 2.53 Å, where Al had 4 As at 2.46 Å. At a charge of −1, with two unpaired electrons and 94% of the atoms' spin on one Ti, it has 4 As at 2.56 Å, where Al had 4 As at 2.46 Å.", "The remaining notes are on the crystal's structure and ground state.", "The crystal lies 6 meV per atom above another structure of this formula, a measured one (COD 1540257) in space group F-43m."]}, "run_times": {"this_property": ["Our DFT code, r²SCAN DFPT permittivity and Born charges with their ground state (4 atoms, 196 k-points, 600-point k-mesh for the density and further k-points of its own for the field's response): 40 s on 4 vCPUs (AMD EPYC).", "Our DFT code, RPA@r²SCAN dielectric matrix at one q-point with its ground state (4 atoms, 2×2×2 k-mesh, 822 empty bands, 150 eV screening cutoff): 12 s on 4 vCPUs (Intel Xeon).", "Our DFT code, DD-RSH-CAM single point (4 atoms, 144 k-points): 12 s on 16 vCPUs (Intel Xeon).", "Our DFT code, DD-RSH-CAM's screened stand-in single point with band energies (4 atoms, 144 k-points, bands at 1 k-point): 15 s on 16 vCPUs (Intel Xeon).", "Our DFT code, r²SCAN single point (4 atoms, 144 k-points): 5 s on 4 vCPUs (Intel Xeon).", "Our DFT code, HSE06 single point with band energies (4 atoms, 144 k-points, bands at 1 k-point): 11 s on 16 vCPUs (Intel Xeon).", "Our DFT code, r²SCAN single point with band energies (4 atoms, 245 k-points, bands at 4 k-points): 6 s on 4 vCPUs (Intel Xeon).", "Our DFT code, r²SCAN DFPT Γ-point phonons, permittivity and Born charges with their ground state (4 atoms, 196 k-points, 600-point k-mesh for the density and further k-points of its own for the field's response): 38 s on 4 vCPUs (AMD EPYC).", "pydefect, finite-size charge corrections, 33 runs: 2 to 4 s each on 4 vCPUs, summing to 91 s.", "Our DFT code, DD-RSH-CAM single point of a supercell, 4 runs (48 atoms, 1 k-point): from 3.2 min to 11 min (spin-polarised) on 4 vCPUs (Intel Xeon), summing to 25 min.", "Its runs, timed or not, include those on the perfect crystal, and the semilocal search for the defect's structures."]}}